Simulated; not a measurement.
{"formula": "Mo3SCl7", "space_group": "Cm", "property": "band gap", "method": {"name": "HSE06, without phonons or spin–orbit coupling", "program": "dft", "known_error": "In our one test on a magnet of a 4d or 5d metal HSE06's gap was about 2 eV wider than the measured one, and in 44 magnetic insulators of 3d metals it missed by 0.7 eV on average."}, "notes": ["Whether the gap is direct is judged in the zone of the magnetic cell, which is twice as large as the crystal's primitive cell and folds its bands.", "Excitations within a partly filled d shell can absorb light far below this gap.", "An atomic sphere holds only a third to three quarters of a 4d or 5d ion's spin.", "The remaining notes are on the crystal's structure and ground state.", "r²SCAN+U+rVV10 can choose the wrong magnetic order, or give one to a crystal that really has none."], "caution": "The crystal's structure or ground state is in some doubt; see the notes after the results.", "structure": {"cell": {"a": 12.381, "b": 7.234, "c": 8.518, "beta": 137.02}, "sites": [["Mo", "2a", 0, 0, 0], ["Mo", "4b", 0.2388, 0.2477, -0.0017], ["S", "2a", 0.0416, 0, 0.7588], ["Cl", "2a", 0.4397, 0, 0.2367], ["Cl", "2a", 0.5423, 0, 0.765], ["Cl", "2a", 0.9559, 0, 0.2542], ["Cl", "4b", 0.2024, 0.2441, 0.2476], ["Cl", "4b", 0.2901, 0.2601, 0.7658]], "relaxed_in": "r²SCAN+U+rVV10 (U = 2.7 eV on Mo)", "starting_structure": "a calculated one from the Alexandria database"}, "values": {"band_gap_eV": 2.89, "gap_type": "indirect, but nearly direct", "least_direct_gap_eV": 2.91, "sizes_of_the_largest_moments_within_atomic_spheres_μB": {"Mo": 2.06}}, "ground_state": {"method": "r²SCAN+U+rVV10", "program": "dft", "energy_above_hull_meV_per_atom": 16, "band_gap_eV": 3.07, "magnetic_order": "antiferromagnetic"}, "notes_on_the_results": {"notes": ["The remaining notes are on the crystal's structure and ground state.", "The crystal's relaxation moved far from the starting structure.", "In rougher runs, whose k-points may differ, another magnetic order lies only 2.9 meV per Mo above the one that is given, and has a gap in r²SCAN+U+rVV10 that is about 0.4 eV narrower.", "In its magnetic order, a distortion strains the crystal by up to 0.4% and shifts atoms by up to 0.02 Å, which is averaged out in the structure that is given.", "A U works against bonds between atoms of Mo or W, and favours moments in their place. In this crystal, atoms of Mo or W have moments, and their polyhedra share edges or faces. Not all such neighbours really bond. But if these do, their moments, their couplings and the gap may be false, and a form with shorter bonds may be more stable.", "The gap in r²SCAN+U+rVV10 may be too narrow, but a U on Mo or W can also open a gap in a crystal that is really a metal."]}, "run_times": {"this_property": ["HSE06 single point with band energies (22 atoms, 12 k-points, bands at 7 k-points, spin-polarised): 2.1 min on 16 vCPUs (Intel Xeon).", "PBEsol+U single point (22 atoms, 6 k-points, spin-polarised): 11 s on 4 vCPUs (Intel Xeon).", "HSE06 single point (22 atoms, 12 k-points, spin-polarised): 17 s on 16 vCPUs (AMD EPYC).", "Together these used 39 vCPU-minutes."]}}